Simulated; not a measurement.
{"formula": "Ca4RhIn", "space_group": "C2/c", "property": "orbital make-up of the electronic states", "method": {"name": "r²SCAN, with Löwdin's projections of the states", "program": "our DFT code", "known_error": "In our tests on 61 crystals, our DFT code and VASP agreed within 0.05 eV on a centre and 1 point on a share nine times in ten, but another choice of orbitals often changes a share by 10 to 60% of itself, and typically moves a centre by 0.1 eV, or by 0.3 for an early metal's d and 0.7 for a metal's p."}, "notes": ["Our DFT code projects the states on free atoms' orbitals, made orthogonal by Löwdin's method, and our own script averages over energy, so counts and shares are approximate.", "A shell's centre is the mean energy of the middle 80% of its filled states, over all its element's atoms, and its marks are the means around their 10% and 90% points. Its count includes its share of the bonds, so a formally empty shell has one too.", "Energies are from the Fermi level, and states are counted down to −12 eV, or −17 for In 5s and In 5p. A shell may have gaps between its marks, so its centre is a mean and needn't be a level. Weight in a distant band can pull a mark far out, and the centre too.", "Densities of states are of both spins, and are converged to about 5%, except beside narrow peaks and in dips. Those at the Fermi level are averaged over about 0.1 eV, so beside a steep edge they take in its tail.", "The rest of the states lies in shells that aren't named, such as most elements' outer s, or in no orbital, as between the atoms. Most metals' empty p shells aren't projected on, so their neighbours' counts and shares take in part of that weight.", "The empty d shell of Ca is projected on for the shares, and not for the counts.", "The d shell of Ca is wide enough to take in part of the neighbours' states, so its weight at the Fermi level can be too high.", "These states are calculated without spin–orbit coupling, which would split In 5p."], "values": {"filled_shells": {"Rh 4d": {"electrons_per_atom": 9.0, "centre_eV": -2.0, "lower_mark_eV": -2.6, "upper_mark_eV": -1.1}, "In 5s": {"electrons_per_atom": 1.7, "centre_eV": -5.27, "lower_mark_eV": -5.9, "upper_mark_eV": -2.6}, "In 5p": {"electrons_per_atom": 3.6, "centre_eV": -1.18, "lower_mark_eV": -2.5, "upper_mark_eV": -0.4}}, "states_at_the_fermi_level_per_eV_per_atom": 0.41, "mean_states_per_eV_per_atom_in_ranges_from_the_fermi_level": {"−1.5 to 0 eV": 0.71, "−0.3 to 0 eV": 0.35, "0 to 0.3 eV": 0.51, "0 to 1.5 eV": 0.76}, "shares_at_the_fermi_level_percent": {"Ca 3d": 45, "In 5p": 20, "Rh 4d": 7, "In 5s": 1, "the rest": 27}, "states_at_the_fermi_level_per_eV_per_atom_of_its_element": {"Ca 3d": 0.27, "Rh 4d": 0.17, "In 5s": 0.024, "In 5p": 0.5}}, "structure": {"cell": {"a": 9.036, "b": 13.647, "c": 6.143, "beta": 109.87}, "sites": [["Ca", "8f", 0.1112, 0.1656, 0.0564], ["Ca", "8f", 0.2133, 0.4271, 0.3616], ["Rh", "4e", 0, 0.0016, 0.25], ["In", "4e", 0, 0.633, 0.25]], "relaxed_in": "r²SCAN", "starting_structure": "a calculated one from the Alexandria database"}, "ground_state": {"method": "r²SCAN", "program": "our DFT code", "energy_above_hull_meV_per_atom": 0, "magnetic_order": "none"}, "notes_on_the_results": {"notes": ["Within 1.5 eV of the Fermi level the density of states, per eV and atom and averaged over about 0.1 eV, is highest (1.18) at −1.10 eV. It stays above half of that from −1.63 to −0.43 eV, which reaches beyond those 1.5 eV. Within 1.5 eV of the Fermi level it is lowest (0.33) at −0.20 eV."]}, "run_times": {"this_property": ["Our DFT code, r²SCAN single point with density of states, 2 runs (12 atoms, 150 k-points, 972-point k-mesh for the density of states): 50 to 55 s each on 16 vCPUs (AMD EPYC).", "Of these, the runs added for the analysis of the shells (methods run: r²SCAN) used 15 vCPU-minutes.", "Of these, the runs added for the analysis of the Fermi level (methods run: r²SCAN) used 13 vCPU-minutes.", "A calculation may also rest on runs that weren't added for it."]}}